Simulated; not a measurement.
{"formula": "Zr2FePdBi2", "space_group": "I-42d", "property": "surface energy and band edges", "of": {"face": "(1 0 1)", "termination": "half a plane of ZrBi, with Pd at 0.71 Å beneath it as cut"}, "method": {"name": "r²SCAN on a slab, with HSE06 for the band edges that are marked so", "program": "dft", "known_error": "In our tests on ten faces, ionisation energies were on average 0.4 eV off in HSE06 and 0.8 in r²SCAN, and up to 1.1 and 1.7 too low (MgO), and seven faces' affinities 0.3 and 0.4 eV off on average, and up to 0.9 and 1.2; the surface energy is untested."}, "notes": ["The slab has no spin, so any moment that Fe would take up at the face is left out.", "The band edges are the crystal's own, and leave out the face's states in the gap.", "The cut leaves half of one plane on each side, and a face that ends in a whole plane can have very different values.", "The slab is bare and stoichiometric. A learned potential (PET-OMat) chose its cut and starting positions, from which r²SCAN relaxed it, with its middle held. A reconstruction may have been missed.", "The remaining notes are on the crystal's structure and ground state.", "r²SCAN puts the magnetic metals Cr, Fe and Co too low in energy beside many of their compounds, so one that has been made can seem unstable, most of all where that element is among its competing phases."], "caution": "The crystal's structure or ground state is in some doubt; see the notes after the results.", "values": {"surface_energy_J_per_m2": 1.45, "ionisation_energy_eV": 3.9, "electron_affinity_eV": 3.11, "ionisation_energy_hse06_eV": 4.05, "electron_affinity_hse06_eV": 3.01, "gap_at_face_eV": 0.29, "empty_surface_states_below_conduction_bottom_eV": 0.49, "tensile_surface_stress_averaged_over_directions_N_per_m": 1.1, "outer_atoms_move_out_from_slab_middle_A": {"Zr": -0.34, "Bi": 0.03}}, "structure": {"cell": {"a": 6.357, "c": 12.594}, "sites": [["Zr", "8d", 0.2371, 0.25, 0.125], ["Fe", "4a", 0, 0, 0], ["Pd", "4b", 0, 0, 0.5], ["Bi", "8d", 0.7626, 0.25, 0.125]], "relaxed_in": "r²SCAN", "starting_structure": "a calculated one from the Open Quantum Materials Database", "slab": {"atoms": 72, "thickness_A": 17.0, "surface_cell": {"a": 6.36, "b": 14.11, "gamma": 90.0}}}, "ground_state": {"method": "r²SCAN", "program": "dft", "energy_above_hull_meV_per_atom": 54, "magnetic_order": "none"}, "notes_on_the_results": {"notes": ["The cut breaks 13.4 Zr–Bi (3.15 to 3.34 Å), 6.7 Pd–Bi (2.79 Å), 6.7 Zr–Pd (2.79 Å), 2.2 Fe–Bi (2.70 Å) and 2.2 Zr–Fe (2.70 Å) bonds per nm², for the two new faces together.", "The values leave out spin–orbit coupling, which takes the crystal's gap from 0.78 to 0.76 eV, and can move both band edges.", "Another cut of this face gives 1.43 J/m², as the mean of its two sides.", "The remaining notes are on the crystal's structure and ground state.", "Spin–orbit coupling narrows the gap in r²SCAN little, if at all. In our tests on such compounds of Pb, Bi or Po, that gap was typically 20 to 30% narrower than HSE06's, which may itself be too wide."]}, "run_times": {"this_property": ["The learned potential PET-OMat, first guess at the structure, which DFT may not use (12 atoms): 7 s on 4 vCPUs (AMD EPYC).", "The learned potential PET-OMat, screening and relaxations of candidate slabs, 4 runs (at most 128 atoms): from 31 s (1 face) to 4.0 min (12 faces) on 16 vCPUs (AMD EPYC), summing to 6.7 min.", "r²SCAN relaxation in a fixed cell, 16 runs (cell with vacuum): from 25 s (24 atoms, 16 k-points, 6 steps) to 8.0 min (72 atoms, 20 k-points, 5 steps) on 16 vCPUs, summing to 35 min.", "r²SCAN single point, 28 runs: from 24 s (24 atoms, 12 k-points, cell with vacuum) to 9.8 min (72 atoms, 35 k-points, cell with vacuum) on 16 vCPUs, summing to 68 min.", "r²SCAN single point, 6 runs: from 48 s (12 atoms, 128 k-points) to 2.0 min (24 atoms, 16 k-points, cell with vacuum) on 4 vCPUs (Intel Xeon), summing to 8.9 min.", "r²SCAN single point with band energies, 3 runs (cell with vacuum): from 3.1 min (72 atoms, 10 k-points, bands at 14 k-points) to 8.1 min (72 atoms, 35 k-points, bands at 17 k-points) on 16 vCPUs (Intel Xeon), summing to 16 min.", "r²SCAN single point with band energies (12 atoms, 75 k-points, bands at 1 k-point): 28 s on 4 vCPUs (Intel Xeon).", "HSE06 single point with band energies (12 atoms, 75 k-points, bands at 3 k-points): 66 s on 16 vCPUs (Intel Xeon).", "HSE06 single point, 6 runs (cell with vacuum): from 3.9 min (24 atoms, 16 k-points) to 9.5 min (48 atoms, 6 k-points) on 16 vCPUs (Intel Xeon), summing to 40 min.", "Together these used 45 vCPU-hours.", "These runs were for 6 cuts of its faces together."]}}